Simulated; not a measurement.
{"material": "Im-3m Fe(100) on Pm-3m ZrRh₃(100)", "family": "joints between two conductors", "design": {"substrate": "ZrRh3", "film": "Fe", "fit": 1}, "method": "One abrupt interface between two stoichiometric slabs in vacuum, at 0 K, with the film strained to the substrate. Indices are on the axes of each space group's standard setting. Each crystal was relaxed beforehand in r²SCAN+rVV10 in VASP. The learned potential PET-MAD ranked its faces and endings, and with D3 chose the arrangement, and but for magnetic metals and some other magnets set the film's thinning and inner displacements and each slab's far face, which DFT holds as they are. r²SCAN+rVV10 in our DFT code (PAW, 480 eV, dipole correction) relaxed up to 6 Å on each side of the interface, and the same atoms of each slab alone, for up to three pairs of endings. The values are those of the pair with the highest work of separation less the cost of its two cuts, which is the potential's less what the bare slabs gain in DFT.", "check_against_measurements": {"summary": "The works were compared with published values for 30 pairs. The 6 pairs of solid elements, whose values rest on estimated surface energies, were 0.27 J/m² off (root mean square), but the 24 of a metal on a carbide, nitride or boride, mostly measured as liquid drops and then raised by 28% (the median by which the solid metals' calculated surface energies exceed their liquids' measured surface tensions), were 1.3 J/m² too high on average, and their differences hardly beat predicting none (1.15 against 1.26 J/m²). The work functions of 41 faces, nearly all of elements, were 0.31 eV off, and 0.11 eV too low on average. Works between other compounds, and the distance, are unchecked. About a fifth of the library was added after this comparison: most of its magnets, ordered alloys and semimetals, every crystal of over 24 atoms, and those with Pr, Nd or a noble gas.", "properties": {"work of separation": {"bar": "missed, with an error in a change of 1.18 J/m², against a bar of 0.45 and 1.44 for predicting no change", "least_change_taken_as_resolved": "1.45 J/m²"}, "contact potential": {"bar": "missed, with an error in a change of 0.41 eV, against a bar of 0.30 and 0.82 for predicting no change", "least_change_taken_as_resolved": "0.45 eV"}}}, "warnings": ["Nothing tests how far the two crystals would react in time, or whether this interface could be grown. Other faces, endings or oxygen contents can give very different values."], "substrate": {"formula": "ZrRh3", "space_group": "Pm-3m", "lattice_lengths_A": [3.922, 3.922, 3.922], "face": "(100)", "cells_in_the_ending": 1, "outer_planes_before_relaxing": "Rh₂, ZrRh at 2.0 Å", "on_the_relaxed_bare_face": "each element's outermost atom lies at a depth of 0.0 Å for Rh and 1.9 Å for Zr", "bare_work_function_eV": 4.81}, "film": {"formula": "Fe", "space_group": "Im-3m", "lattice_lengths_A": [2.855, 2.855, 2.855], "face": "(100)", "cells_in_the_ending": 1, "outer_planes_before_relaxing": "Fe, Fe at 1.4 Å, Fe at 2.9 Å", "note": "The lattice lengths are the unstrained crystal's, and the bare levels the strained film's.", "bare_work_function_eV": 3.94}, "fit": "2 cells of Fe(100) on 1 of ZrRh₃(100), with [011] along [010], in 15.4 Å² and 30 atoms; the film is strained by −2.9% and −2.9% in the plane and +3.1% along its normal", "values": {"work_of_separation_J_per_m2": 5.81, "shortest_distance_across_A": 2.51, "contact_potential_eV": -0.87}, "standard_errors": {}, "definitions": {"work_of_separation_J_per_m2": "The energy to part the interface into two relaxed slabs, with the film still strained.", "shortest_distance_across_A": "The shortest distance between an atom of the substrate and one of the film.", "contact_potential_eV": "The film's work function less the substrate's, on the bare faces that join."}, "search": ["the learned potential PET-MAD, with D3's dispersion, relaxed 32 placings of 2 pairs of endings, and has a work of separation of 7.72 J/m² for this one", "ZrRh₃ ends, before relaxing and in one cell of its face, in Rh₂, ZrRh at 2.0 Å", "the potential has no spin, and was given Cr in place of Fe", "in the search, ferromagnetic Fe kept its bulk's structure throughout"], "other_endings": [], "bonding": "shortest distance across 2.51 Å (Fe–Rh, the film's atom first); contacts within 1.17 times their covalent radii and 0.7 Å of both atoms' shortest: Fe–Rh 65.0 per nm² at 2.51–3.08 Å", "structure": {"cell_A": [[3.922, 0.0, 0.0], [0.0, 3.922, 0.0], [0.0, 0.0, 38.4]], "symbols": "Zr Rh Rh Rh Zr Rh Rh Rh Zr Rh Rh Rh Fe Fe Fe Fe Fe Fe Fe Fe Fe Fe Fe Fe Fe Fe Fe Fe Fe Fe", "substrate_atoms": 12, "positions_from_the_learned_potential_A": [[0.0, 3.92, 7.67], [1.96, 1.96, 7.6], [3.92, 1.96, 9.51], [1.96, 3.92, 9.51], [3.92, 0.0, 11.5], [1.96, 1.96, 11.48], [0.0, 1.96, 13.43], [1.96, 3.92, 13.43], [3.92, 0.0, 15.35], [1.96, 1.96, 15.4], [0.0, 1.96, 17.44], [1.96, 0.0, 17.44], [0.0, 0.0, 30.8], [0.0, 1.96, 29.33], [0.0, 0.0, 27.86], [0.0, 1.96, 26.39], [0.0, 0.0, 24.91], [0.0, 1.96, 23.44], [0.0, 0.0, 21.97], [0.0, 1.96, 20.5], [0.0, 0.0, 19.02], [1.96, 1.96, 30.8], [1.96, 0.0, 29.33], [1.96, 1.96, 27.86], [1.96, 0.0, 26.39], [1.96, 1.96, 24.91], [1.96, 0.0, 23.44], [1.96, 1.96, 21.97], [1.96, 0.0, 20.5], [1.96, 1.96, 19.02]], "relaxed_positions_A": [[0.0, 3.92, 7.67], [1.96, 1.96, 7.6], [3.92, 1.96, 9.51], [1.96, 3.92, 9.51], [3.92, 0.0, 11.5], [1.96, 1.96, 11.48], [-0.0, 1.96, 13.44], [1.96, 3.92, 13.44], [3.92, 0.0, 15.35], [1.96, 1.96, 15.41], [0.0, 1.96, 17.41], [1.96, 0.0, 17.41], [0.0, 0.0, 30.79], [0.0, 1.96, 29.32], [0.0, 0.0, 27.85], [0.0, 1.96, 26.38], [0.0, 0.0, 24.9], [0.0, 1.96, 23.43], [0.0, 0.0, 21.94], [0.0, 1.96, 20.49], [-0.0, 0.0, 18.99], [1.96, 1.96, 30.79], [1.96, 0.0, 29.32], [1.96, 1.96, 27.85], [1.96, 0.0, 26.38], [1.96, 1.96, 24.9], [1.96, 0.0, 23.43], [1.96, 1.96, 21.94], [1.96, 0.0, 20.49], [1.96, 1.96, 18.98]], "largest_force_eV_per_A": 0.056}, "run_times": ["structure search with the learned potential PET-MAD and D3 (30 atoms): 106 s on 16 vCPUs (AMD EPYC).", "r²SCAN+rVV10 relaxation of a slab in our DFT code, 3 runs (12 to 30 atoms): 30 to 146 s each on 16 vCPUs (AMD EPYC, Intel Xeon).", "r²SCAN+rVV10 single point of a slab in our DFT code, 3 runs (12 to 30 atoms): 8 to 111 s each on 16 vCPUs (AMD EPYC, Intel Xeon)."]}